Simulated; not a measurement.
{"formula": "HoCu4Au", "space_group": "F-43m", "property": "optical response and colour of a metal", "method": {"name": "r²SCAN", "program": "our DFT code", "known_error": "In our tests on 21 metals, its reflectance near 633 nm missed the measured one by 4 percentage points in the median, but by 19 to 28 in copper, TiN and AuAl₂, and in an earlier test by 38 in VN."}, "notes": ["The spectrum is that of independent particles, without local fields or spin–orbit coupling. The free electrons' damping isn't calculated, but taken as 0.1 eV. The transitions between bands are smeared by 0.1 eV, and their lifetimes, which would smooth peaks and dips, are left out.", "A reflectance is a flat surface's at normal incidence, and the colour is that of its mirror reflection in daylight. They and ε are means over polarisations. The film is free-standing and has that mean ε, and the sunlight is AM1.5G. The sphere is far smaller than the wavelength, and a value for a range is a mean over photon energy. The dip is the lowest clear local minimum from 390 to 750 nm, and its place is only rough.", "r²SCAN puts the filled d bands of Cu too high, so any transitions from them begin too low, in a true metal by some tenths of an eV. The 4f electrons of Ho are held in the core, so every transition from or to them is missing.", "The lowest plasmon is taken as the first energy at which ε₁ rises through zero with an ε₂ under 2, or under 5 if that zero is sharp. The strongest peak of energy loss can lie far higher. Over 8 eV ε₁ often grazes zero, so the plasmon can be many eV wide, and another zero could have counted. Its energy hasn't been tested against measurement.", "The remaining notes are on the crystal's structure and ground state.", "Ho is calculated as trivalent, with its 4f electrons held in the core, so their moment and levels are left out. Its PAW file is pslibrary's, regenerated with an added f projector that was set by agreement with VASP.", "The ground state's values with spin–orbit coupling are our DFT code's without it, plus the changes that VASP finds in r²SCAN, since our DFT code can't add it with our PAW files that hold 4f electrons in the core."], "structure": {"cell": {"a": 7.035}, "sites": [["Ho", "4a", 0, 0, 0], ["Cu", "16e", 0.6242, 0.6242, 0.6242], ["Au", "4c", 0.25, 0.25, 0.25]], "relaxed_in": "r²SCAN", "starting_structure": "a calculated one from the Materials Project"}, "values": {"unscreened_plasma_energy_of_free_electrons_eV": 3.66, "lowest_plasmon_eV": 10.24, "interband_onset_eV": null, "reflectance_percent": {"450 nm": 55, "550 nm": 50, "633 nm": 39, "650 nm": 40}, "permittivity_at_633_nm": {"ε1": 4.5, "ε2": 11}, "dip_in_reflectance": {"wavelength_nm": 640, "reflectance_percent": 39}, "interband_ε2": {"0.5 eV": 165, "0.75 eV": 54, "1 eV": 20, "1.25 eV": 7.6, "1.5 eV": 7.4, "2 eV": 12, "3 eV": 12, "5 eV": 7.3}, "colour_CIELAB": {"L*": 76, "a*": -8, "b*": -6, "C*": 11}, "sunlight_absorbed_by_an_opaque_piece_percent": 38, "daylight_through_a_10_nm_film_percent": 25, "absorption_of_a_small_sphere_in_water_um2_per_um3": {"400 to 700 nm": 16, "700 to 1350 nm": 9.1}, "mean_interband_ε2_from_800_to_2500_nm": 38}, "ground_state": {"method": "r²SCAN", "program": "our DFT code", "energy_above_hull_meV_per_atom": 0, "magnetic_order_without_4f_moments": "none"}, "notes_on_the_results": {"notes": ["The mean ε₁ first rises through zero at 1.71 eV, but with an ε₂ of 10 that is too damped to count as a plasmon. The lowest zero that is sharp, or has little loss, is the plasmon at 10.24 eV.", "Up to 8 eV, the mean ε₂ of the transitions between bands has local peaks of 23 at 2.4 eV and 9.5 at 4.2 eV. It is already over 1 at 0.3 eV, the lowest energy that is looked at, so no onset is given. A clear window, in which it stays under 1 just above the plasmon, is looked for only where the plasmon lies under 5 eV.", "Between 0.5 and 5 eV, a small sphere of it in water absorbs with its most prominent peak at 1.55 eV, where its cross-section for each volume is 20 μm² per μm³ and ε is −4.1 + 8.2i. By 5 eV that cross-section has risen further, to 55. The sphere's plasmon needs ε₁ near −3.5 and a small ε₂."]}, "run_times": {"this_property": ["Our DFT code, r²SCAN single point with independent-particle optics (6 atoms, 9×9×9 k-mesh, 33 empty bands): 14 min on 4 vCPUs (AMD EPYC)."]}}